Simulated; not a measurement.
{"material": "Rh on diamond(110)", "family": "contacts to diamond", "design": {"semiconductor": "diamond", "face": "(110)", "contact": "Rh", "termination": null}, "name": "Rh on diamond(110)", "semiconductor": "diamond", "semiconductor_face": "(110)", "contact": "Rh", "contact_structure": "fcc", "contact_space_group": "Fm-3m", "spin": "none, so any magnetic order is left out", "terminating_element": null, "segregated_element": null, "method": "Periodic cells of alternating semiconductor and contact, each with two interfaces and its own orientation of the contact, which takes the strain. The learned potential PET-MAD chose each cell's endings and arrangement. Our DFT code then relaxed all but the semiconductor's middle in r²SCAN (PAW, 480 eV). A barrier joins r²SCAN's Fermi level to the bulk's HSE06 band edges through the electrostatic potential in that middle, with spin–orbit coupling in the valence edge. It and the interface energy are means of the cell's two interfaces. The interface energy is against the bulk semiconductor and the strained contact, whose strain energy is the learned potential's, at the chemical potentials given, which are in the middle of any range that is left free, and against the pure element for any added atoms. That with no reservoir has each cell at the potentials that favour it least, of those that the two crystals allow. A relaxation has settled once its forces are under 0.12 eV/Å and the next step promises under 0.03 eV, or once they are under 0.35 eV/Å and two steps have gained under 0.03 eV.", "check_against_measurements": {"summary": "This method failed its comparison with measurements on such contacts. Against published hole barriers of 38 contacts on bare or terminated diamond, it was 0.62 eV off (root mean square), and 0.31 eV too high on average. The difference between two contacts or terminations was 0.66 eV off, which ties with the 0.67 eV of predicting none. Compounds and interface energies are unchecked. That comparison came before terminated faces were made to keep their order, and a rerun of most of those cases was no better. The calculated gap is 5.30 eV, against a measured 5.47 (as quoted by Baumann and Nemanich, Journal of Applied Physics 83, 2072, 1998). So these values are this method's, and aren't known to be a real contact's.", "properties": {}}, "notes": ["every interface is clean and at 0 K; the search lets the outer 3 to 4 Å of each crystal mix, which for a reactive metal can take up most or all of the contact, as that may be only 11 Å thick", "the search is short and can miss the lowest arrangement, and the barriers have no image lowering or band bending", "the k-mesh is shifted to leave out the zone's centre, so states at a band's very edge aren't sampled; a negative barrier means that the Fermi level lies in the band, and its size is rough", "VASP supplied the band edges' small steps from the k-mesh to the true extrema, and the spin–orbit shift"], "electron_barrier_eV": 4.18, "hole_barrier_eV": 1.12, "hse06_band_gap_eV": 5.3, "interface_energy_J_per_m2": 3.82, "interface_energy_with_no_reservoir_J_per_m2": 3.82, "values_are": "means over the cells", "cells_without_a_result": 0, "barrier_standard_error_eV": 0.1, "barrier_standard_error_is": "from the 0.14 eV by which such a contact's cells usually scatter", "chemical_potentials_against_the_elements_eV": {"C": 0.0, "Rh": 0.0}, "cells": [{"contact_face": "(100)", "contact_strains_percent": [4.8, -1.2], "area_angstrom2": 44.8, "formula": "C140Rh42", "electron_barrier_eV": 4.1, "hole_barrier_eV": 1.19, "interface_energy_J_per_m2": 3.76, "k_mesh": [4, 4, 1], "largest_force_eV_per_angstrom": 0.191, "relaxation_settled": true, "thickest_mixed_layer_angstrom": 0.0, "contact_atoms": 42, "contact_atoms_over_3.6_angstrom_from_the_semiconductors": 30, "structure_from_the_learned_potential": {"lattice_angstrom": [[-5.035, 3.561, 0.0], [-2.518, -7.121, 0.0], [-1.264, 0.61, 31.186]], "species": ["Rh", "Rh", "Rh", "Rh", "Rh", "Rh", "Rh", "Rh", "Rh", "Rh", "Rh", "Rh", "C", "C", "C", "C", "C", "C", "C", "C", "C", "C", "C", "C", "C", "C", "C", "C", "C", "C", "C", "C", "C", "C", "C", "C", "C", "C", "C", "C", "C", "C", "C", "C", "C", "C", "C", "C", "C", "C", "C", "C", "C", "C", "C", "C", "C", "C", "C", "C", "C", "C", "C", "C", "C", "C", "C", "C", "C", "C", "C", "C", "C", "C", "C", "C", "C", "C", "C", "C", "C", "C", "C", "C", "C", "C", "C", "C", "C", "C", "C", "C", "C", "C", "C", "C", "C", "C", "C", "C", "C", "C", "C", "C", "C", "C", "C", "C", "C", "C", "C", "C", "C", "C", "C", "C", "C", "C", "C", "C", "C", "C", "C", "C", "C", "C", "C", "C", "C", "C", "C", "C", "C", "C", "C", "C", "C", "C", "C", "C", "C", "C", "C", "C", "C", "C", "C", "C", "C", "C", "C", "C", "Rh", "Rh", "Rh", "Rh", "Rh", "Rh", "Rh", "Rh", "Rh", "Rh", "Rh", "Rh", "Rh", "Rh", "Rh", "Rh", "Rh", "Rh", "Rh", "Rh", "Rh", "Rh", "Rh", "Rh", "Rh", "Rh", "Rh", "Rh", "Rh", "Rh"], "cartesian_positions_angstrom": [[-4.349, -2.514, -13.142], [-7.0, -3.76, -13.139], [-3.156, -4.919, -13.119], [-3.174, 0.97, -13.073], [-5.656, -0.118, -13.069], [-1.897, -1.352, -13.055], [-5.026, -4.272, -11.398], [-6.317, -2.006, -11.397], [-3.882, -0.766, -11.151], [-4.956, 1.613, -11.142], [-2.604, -3.212, -11.047], [-1.181, 0.494, -11.02], [-6.282, -1.709, -9.406], [-5.05, -4.526, -9.4], [-3.775, -5.337, -9.396], [-2.525, -4.465, -9.403], [-1.269, -1.755, -9.387], [-2.511, -0.915, -9.388], [-3.827, 1.854, -9.369], [-4.991, -0.96, -9.367], [-5.086, 2.65, -9.335], [-3.736, -1.755, -9.337], [-5.045, -3.554, -8.203], [-6.304, -2.677, -8.207], [-5.028, 0.014, -8.196], [-3.786, 0.877, -8.198], [-1.268, -2.701, -8.184], [-2.515, 0.022, -8.176], [-3.769, -2.714, -8.181], [-2.543, -7.073, -8.177], [-3.788, -6.22, -8.153], [-2.523, -3.566, -8.171], [-2.516, -0.904, -6.918], [-5.028, -4.448, -6.914], [-6.297, -1.773, -6.925], [-5.036, -0.888, -6.921], [-1.246, -1.778, -6.922], [-3.767, 1.784, -6.927], [-3.782, -1.778, -6.922], [-5.023, 2.672, -6.92], [-3.772, -5.337, -6.899], [-2.519, -4.444, -6.911], [-6.292, -2.664, -5.665], [-2.524, -0.002, -5.668], [-3.78, 0.893, -5.665], [-1.263, -2.668, -5.66], [-5.039, 0.004, -5.662], [-5.04, -3.557, -5.656], [-2.512, -7.119, -5.665], [-1.262, 0.879, -5.654], [-3.774, -2.677, -5.67], [-2.514, -3.566, -5.649], [-5.038, 2.673, -4.405], [-3.78, 1.781, -4.402], [-1.261, -1.777, -4.402], [-6.287, -1.775, -4.403], [-2.52, -0.886, -4.406], [-5.035, -4.456, -4.402], [-3.773, -1.785, -4.408], [-2.517, -4.456, -4.395], [-5.027, -0.888, -4.404], [-3.776, -5.346, -4.403], [-2.518, 0.0, -3.147], [-3.777, -2.67, -3.147], [-5.036, -3.561, -3.147], [-3.777, 0.89, -3.147], [0.0, 0.0, -3.147], [-1.259, -2.67, -3.147], [-2.518, -3.561, -3.147], [-1.259, 0.89, -3.147], [-5.036, 0.0, -3.147], [-6.294, -2.67, -3.147], [-3.777, -5.341, -1.888], [-2.518, -0.89, -1.888], [-3.777, -1.78, -1.888], [-5.036, -4.451, -1.888], [-6.294, -1.78, -1.888], [-5.036, 2.67, -1.888], [-1.259, -1.78, -1.888], [-2.518, -4.451, -1.888], [-3.777, 1.78, -1.888], [-5.036, -0.89, -1.888], [-2.518, -3.561, -0.629], [-1.259, 0.89, -0.629], [-2.518, 0.0, -0.629], [-3.777, -2.67, -0.629], [-5.036, 0.0, -0.629], [-6.294, -2.67, -0.629], [0.0, 0.0, -0.629], [-1.259, -2.67, -0.629], [-5.036, -3.561, -0.629], [-3.777, 0.89, -0.629], [-1.259, -1.78, 0.629], [-2.518, -4.451, 0.629], [-3.777, -5.341, 0.629], [-2.518, -0.89, 0.629], [-3.777, 1.78, 0.629], [-5.036, -0.89, 0.629], [-6.294, -1.78, 0.629], [-5.036, 2.67, 0.629], [-3.777, -1.78, 0.629], [-5.036, -4.451, 0.629], [0.0, 0.0, 1.888], [-1.259, -2.67, 1.888], [-2.518, -3.561, 1.888], [-1.259, 0.89, 1.888], [-5.036, -3.561, 1.888], [-3.777, 0.89, 1.888], [-5.036, 0.0, 1.888], [-6.294, -2.67, 1.888], [-2.518, 0.0, 1.888], [-3.777, -2.67, 1.888], [-6.294, -1.78, 3.147], [-5.036, 2.67, 3.147], [-1.259, -1.78, 3.147], [-2.518, -4.451, 3.147], [-3.777, -1.78, 3.147], [-5.036, -4.451, 3.147], [-3.777, 1.78, 3.147], [-5.036, -0.89, 3.147], [-3.777, -5.341, 3.147], [-2.518, -0.89, 3.147], [-2.518, -3.554, 4.395], [-1.252, -2.675, 4.393], [-3.786, 0.89, 4.404], [-1.264, 0.886, 4.404], [-2.529, 0.002, 4.4], [-3.779, -2.666, 4.409], [-6.301, -2.671, 4.401], [-5.033, -0.01, 4.411], [-7.557, -3.566, 4.408], [-5.039, -3.555, 4.405], [-1.252, -1.79, 5.649], [-2.52, -4.443, 5.649], [-2.495, -0.931, 5.668], [-6.309, -1.739, 5.666], [-3.775, -5.312, 5.668], [-3.767, 1.796, 5.678], [-5.04, 2.644, 5.678], [-5.045, -4.455, 5.686], [-3.775, -1.767, 5.695], [-5.037, -0.893, 5.704], [-6.337, -2.692, 6.828], [-2.474, 0.027, 6.829], [-5.078, -3.483, 6.862], [-3.728, 0.826, 6.857], [-1.25, 0.868, 6.88], [-2.524, -7.09, 6.882], [-1.266, -2.674, 6.893], [-2.514, -3.55, 6.888], [-3.786, -2.738, 6.894], [-5.023, 0.084, 6.898], [-1.348, -1.413, 8.533], [-2.441, -4.834, 8.518], [-6.21, -3.712, 8.633], [-2.616, 1.03, 8.642], [-3.768, -2.473, 8.888], [-5.06, -0.208, 8.888], [-0.639, 0.441, 10.549], [-4.396, 1.677, 10.563], [-4.431, -4.354, 10.565], [-1.902, -3.122, 10.612], [-3.092, -0.719, 10.636], [-5.742, -1.963, 10.633], [-2.537, -4.904, 12.459], [-6.312, -3.728, 12.463], [-2.526, 1.053, 12.465], [-1.263, -1.333, 12.461], [-5.043, -0.159, 12.449], [-3.791, -2.525, 12.453], [-0.642, 0.445, 14.33], [-4.419, 1.628, 14.339], [-3.161, -0.75, 14.349], [-1.897, -3.13, 14.312], [-5.678, -1.933, 14.339], [-4.422, -4.297, 14.367], [-1.278, -1.358, 16.213], [-5.044, -0.137, 16.217], [-3.782, -2.521, 16.22], [-2.53, -4.901, 16.229], [-6.313, -3.706, 16.229], [-2.537, 1.03, 16.217]]}, "structure_relaxed_in_r2scan": {"lattice_angstrom": [[-5.035, 3.561, 0.0], [-2.518, -7.121, 0.0], [-1.304, 0.582, 31.104]], "species": ["Rh", "Rh", "Rh", "Rh", "Rh", "Rh", "Rh", "Rh", "Rh", "Rh", "Rh", "Rh", "C", "C", "C", "C", "C", "C", "C", "C", "C", "C", "C", "C", "C", "C", "C", "C", "C", "C", "C", "C", "C", "C", "C", "C", "C", "C", "C", "C", "C", "C", "C", "C", "C", "C", "C", "C", "C", "C", "C", "C", "C", "C", "C", "C", "C", "C", "C", "C", "C", "C", "C", "C", "C", "C", "C", "C", "C", "C", "C", "C", "C", "C", "C", "C", "C", "C", "C", "C", "C", "C", "C", "C", "C", "C", "C", "C", "C", "C", "C", "C", "C", "C", "C", "C", "C", "C", "C", "C", "C", "C", "C", "C", "C", "C", "C", "C", "C", "C", "C", "C", "C", "C", "C", "C", "C", "C", "C", "C", "C", "C", "C", "C", "C", "C", "C", "C", "C", "C", "C", "C", "C", "C", "C", "C", "C", "C", "C", "C", "C", "C", "C", "C", "C", "C", "C", "C", "C", "C", "C", "C", "Rh", "Rh", "Rh", "Rh", "Rh", "Rh", "Rh", "Rh", "Rh", "Rh", "Rh", "Rh", "Rh", "Rh", "Rh", "Rh", "Rh", "Rh", "Rh", "Rh", "Rh", "Rh", "Rh", "Rh", "Rh", "Rh", "Rh", "Rh", "Rh", "Rh"], "cartesian_positions_angstrom": [[-4.339, -2.504, -13.112], [-6.955, -3.731, -13.114], [-3.13, -4.901, -13.103], [-3.139, 0.993, -13.062], [-5.639, -0.111, -13.06], [-1.877, -1.34, -13.042], [-5.008, -4.261, -11.389], [-6.289, -1.978, -11.388], [-3.835, -0.742, -11.16], [-4.952, 1.621, -11.17], [-2.566, -3.196, -11.111], [-1.172, 0.515, -11.11], [-6.282, -1.711, -9.389], [-5.046, -4.523, -9.392], [-3.77, -5.332, -9.411], [-2.517, -4.458, -9.406], [-1.265, -1.755, -9.377], [-2.512, -0.915, -9.373], [-3.825, 1.852, -9.366], [-4.986, -0.962, -9.361], [-5.075, 2.643, -9.338], [-3.737, -1.747, -9.327], [-5.03, -3.56, -8.208], [-6.284, -2.678, -8.208], [-5.021, 0.014, -8.194], [-3.777, 0.88, -8.195], [-1.255, -2.696, -8.188], [-2.506, 0.03, -8.187], [-3.759, -2.718, -8.185], [-2.525, -7.074, -8.19], [-3.77, -6.219, -8.168], [-2.51, -3.567, -8.166], [-2.514, -0.892, -6.923], [-5.038, -4.449, -6.923], [-6.287, -1.782, -6.929], [-5.029, -0.897, -6.926], [-1.251, -1.779, -6.922], [-3.779, 1.788, -6.925], [-3.772, -1.785, -6.922], [-5.033, 2.68, -6.926], [-3.778, -5.333, -6.913], [-2.511, -4.46, -6.914], [-6.285, -2.668, -5.668], [-2.512, 0.003, -5.664], [-3.771, 0.893, -5.666], [-1.251, -2.672, -5.661], [-5.025, 0.0, -5.668], [-5.034, -3.561, -5.664], [-2.509, -7.117, -5.664], [-1.252, 0.891, -5.661], [-3.77, -2.678, -5.666], [-2.508, -3.563, -5.662], [-5.032, 2.672, -4.406], [-3.773, 1.783, -4.405], [-1.257, -1.777, -4.405], [-6.291, -1.78, -4.406], [-2.52, -0.891, -4.407], [-5.03, -4.452, -4.405], [-3.776, -1.784, -4.408], [-2.514, -4.45, -4.404], [-5.033, -0.89, -4.406], [-3.773, -5.342, -4.404], [-2.518, 0.0, -3.147], [-3.777, -2.67, -3.147], [-5.036, -3.561, -3.147], [-3.777, 0.89, -3.147], [0.0, 0.0, -3.147], [-1.259, -2.67, -3.147], [-2.518, -3.561, -3.147], [-1.259, 0.89, -3.147], [-5.036, 0.0, -3.147], [-6.294, -2.67, -3.147], [-3.777, -5.341, -1.888], [-2.518, -0.89, -1.888], [-3.777, -1.78, -1.888], [-5.036, -4.451, -1.888], [-6.294, -1.78, -1.888], [-5.036, 2.67, -1.888], [-1.259, -1.78, -1.888], [-2.518, -4.451, -1.888], [-3.777, 1.78, -1.888], [-5.036, -0.89, -1.888], [-2.518, -3.561, -0.629], [-1.259, 0.89, -0.629], [-2.518, 0.0, -0.629], [-3.777, -2.67, -0.629], [-5.036, 0.0, -0.629], [-6.294, -2.67, -0.629], [0.0, 0.0, -0.629], [-1.259, -2.67, -0.629], [-5.036, -3.561, -0.629], [-3.777, 0.89, -0.629], [-1.259, -1.78, 0.629], [-2.518, -4.451, 0.629], [-3.777, -5.341, 0.629], [-2.518, -0.89, 0.629], [-3.777, 1.78, 0.629], [-5.036, -0.89, 0.629], [-6.294, -1.78, 0.629], [-5.036, 2.67, 0.629], [-3.777, -1.78, 0.629], [-5.036, -4.451, 0.629], [0.0, 0.0, 1.888], [-1.259, -2.67, 1.888], [-2.518, -3.561, 1.888], [-1.259, 0.89, 1.888], [-5.036, -3.561, 1.888], [-3.777, 0.89, 1.888], [-5.036, 0.0, 1.888], [-6.294, -2.67, 1.888], [-2.518, 0.0, 1.888], [-3.777, -2.67, 1.888], [-6.294, -1.78, 3.147], [-5.036, 2.67, 3.147], [-1.259, -1.78, 3.147], [-2.518, -4.451, 3.147], [-3.777, -1.78, 3.147], [-5.036, -4.451, 3.147], [-3.777, 1.78, 3.147], [-5.036, -0.89, 3.147], [-3.777, -5.341, 3.147], [-2.518, -0.89, 3.147], [-2.518, -3.553, 4.397], [-1.254, -2.674, 4.401], [-3.776, 0.885, 4.407], [-1.264, 0.885, 4.406], [-2.522, -0.005, 4.406], [-3.779, -2.67, 4.407], [-6.297, -2.668, 4.406], [-5.033, -0.001, 4.408], [-7.554, -3.561, 4.409], [-5.038, -3.554, 4.407], [-1.263, -1.785, 5.654], [-2.524, -4.443, 5.649], [-2.508, -0.931, 5.671], [-6.312, -1.733, 5.667], [-3.781, -5.312, 5.666], [-3.777, 1.793, 5.676], [-5.044, 2.646, 5.676], [-5.051, -4.462, 5.677], [-3.78, -1.774, 5.688], [-5.038, -0.896, 5.688], [-6.342, -2.7, 6.81], [-2.482, 0.033, 6.82], [-5.093, -3.485, 6.843], [-3.733, 0.823, 6.847], [-1.259, 0.874, 6.86], [-2.532, -7.089, 6.858], [-1.264, -2.68, 6.893], [-2.521, -3.552, 6.889], [-3.794, -2.74, 6.869], [-5.026, 0.068, 6.872], [-1.354, -1.415, 8.597], [-2.479, -4.824, 8.588], [-6.249, -3.718, 8.639], [-2.614, 1.04, 8.655], [-3.79, -2.48, 8.869], [-5.071, -0.198, 8.87], [-0.65, 0.442, 10.522], [-4.423, 1.668, 10.543], [-4.44, -4.348, 10.541], [-1.916, -3.121, 10.583], [-3.126, -0.729, 10.596], [-5.742, -1.956, 10.591], [-2.558, -4.921, 12.424], [-6.313, -3.724, 12.421], [-2.552, 1.045, 12.417], [-1.281, -1.325, 12.426], [-5.054, -0.157, 12.423], [-3.81, -2.538, 12.418], [-0.66, 0.441, 14.297], [-4.433, 1.621, 14.291], [-3.172, -0.759, 14.286], [-1.909, -3.134, 14.252], [-5.692, -1.939, 14.292], [-4.44, -4.304, 14.331], [-1.278, -1.363, 16.167], [-5.071, -0.153, 16.163], [-3.79, -2.518, 16.159], [-2.54, -4.902, 16.166], [-6.331, -3.722, 16.16], [-2.55, 1.007, 16.158]]}}, {"contact_face": "(100)", "contact_strains_percent": [-0.6, -6.3], "area_angstrom2": 53.8, "formula": "C168Rh56", "electron_barrier_eV": 4.26, "hole_barrier_eV": 1.04, "interface_energy_J_per_m2": 3.87, "k_mesh": [4, 4, 1], "largest_force_eV_per_angstrom": 0.223, "relaxation_settled": true, "thickest_mixed_layer_angstrom": 0.0, "contact_atoms": 56, "contact_atoms_over_3.6_angstrom_from_the_semiconductors": 40, "structure_from_the_learned_potential": {"lattice_angstrom": [[0.0, 7.121, 0.0], [-7.553, 0.0, 0.0], [2.512, -1.784, 31.853]], "species": ["Rh", "Rh", "Rh", "Rh", "Rh", "Rh", "Rh", "Rh", "Rh", "Rh", "Rh", "Rh", "Rh", "Rh", "Rh", "Rh", "C", "C", "C", "C", "C", "C", "C", "C", "C", "C", "C", "C", "C", "C", "C", "C", "C", "C", "C", "C", "C", "C", "C", "C", "C", "C", "C", "C", "C", "C", "C", "C", "C", "C", "C", "C", "C", "C", "C", "C", "C", "C", "C", "C", "C", "C", "C", "C", "C", "C", "C", "C", "C", "C", "C", "C", "C", "C", "C", "C", "C", "C", "C", "C", "C", "C", "C", "C", "C", "C", "C", "C", "C", "C", "C", "C", "C", "C", "C", "C", "C", "C", "C", "C", "C", "C", "C", "C", "C", "C", "C", "C", "C", "C", "C", "C", "C", "C", "C", "C", "C", "C", "C", "C", "C", "C", "C", "C", "C", "C", "C", "C", "C", "C", "C", "C", "C", "C", "C", "C", "C", "C", "C", "C", "C", "C", "C", "C", "C", "C", "C", "C", "C", "C", "C", "C", "C", "C", "C", "C", "C", "C", "C", "C", "C", "C", "C", "C", "C", "C", "C", "C", "C", "C", "C", "C", "C", "C", "C", "C", "C", "C", "C", "C", "C", "C", "C", "C", "Rh", "Rh", "Rh", "Rh", "Rh", "Rh", "Rh", "Rh", "Rh", "Rh", "Rh", "Rh", "Rh", "Rh", "Rh", "Rh", "Rh", "Rh", "Rh", "Rh", "Rh", "Rh", "Rh", "Rh", "Rh", "Rh", "Rh", "Rh", "Rh", "Rh", "Rh", "Rh", "Rh", "Rh", "Rh", "Rh", "Rh", "Rh", "Rh", "Rh"], "cartesian_positions_angstrom": [[-0.636, 4.264, -13.282], [-4.394, 0.703, -13.284], [-0.637, 0.703, -13.28], [-4.394, 4.264, -13.282], [-6.292, 2.485, -13.283], [-6.292, 6.046, -13.283], [-2.516, 6.047, -13.221], [-2.516, 2.486, -13.221], [-0.598, 6.077, -11.389], [-4.431, 2.516, -11.394], [-0.596, 2.52, -11.39], [-4.43, 6.079, -11.393], [-6.292, 0.775, -11.219], [-6.289, 4.336, -11.221], [-2.513, 0.597, -10.928], [-2.516, 4.155, -10.93], [-6.289, 1.78, -9.417], [-0.005, 6.146, -9.409], [0.003, 2.595, -9.412], [-5.032, 2.601, -9.415], [-6.29, 5.343, -9.421], [-5.028, 6.156, -9.413], [-1.311, 5.397, -9.408], [-1.304, 1.844, -9.404], [-3.73, 1.844, -9.41], [-3.725, 5.399, -9.409], [-2.518, 6.283, -9.37], [-2.518, 2.725, -9.366], [-5.025, 3.575, -8.217], [0.003, 3.572, -8.214], [-0.015, 0.017, -8.223], [-5.036, 0.015, -8.22], [-6.301, 0.872, -8.198], [-3.774, 0.892, -8.19], [-6.288, 4.436, -8.201], [-1.26, 4.444, -8.191], [-3.762, 4.448, -8.189], [-1.284, 0.886, -8.187], [-2.53, 0.023, -8.143], [-2.512, 3.592, -8.142], [-7.555, 2.667, -6.932], [-5.034, 2.671, -6.935], [-7.559, 6.234, -6.938], [-6.293, 1.777, -6.927], [-6.293, 5.343, -6.926], [-5.03, 6.236, -6.935], [-3.778, 1.789, -6.919], [-3.783, 5.342, -6.917], [-1.257, 5.344, -6.924], [-1.259, 1.786, -6.919], [-2.52, 6.229, -6.912], [-2.517, 2.684, -6.904], [0.002, 3.554, -5.672], [-6.298, 4.449, -5.669], [-1.252, 4.449, -5.666], [-3.782, 4.452, -5.655], [-5.039, 3.557, -5.67], [-7.553, -0.007, -5.669], [-3.777, 0.886, -5.666], [-1.26, 0.883, -5.666], [-5.038, -0.004, -5.665], [-6.296, 0.89, -5.667], [-2.52, -0.013, -5.659], [-2.518, 3.562, -5.648], [-6.295, 5.342, -4.411], [-7.557, 2.67, -4.41], [-7.552, 6.231, -4.404], [-3.778, 5.348, -4.4], [-1.259, 5.344, -4.407], [-5.036, 2.665, -4.407], [-3.774, 1.778, -4.408], [-6.298, 1.779, -4.406], [-2.518, 6.234, -4.399], [-5.039, 6.231, -4.402], [-2.516, 2.671, -4.398], [-1.26, 1.775, -4.408], [0.0, 0.0, -3.147], [-1.259, 4.451, -3.147], [0.0, 3.561, -3.147], [-1.259, 0.89, -3.147], [-5.036, 0.0, -3.147], [-6.294, 4.451, -3.147], [-5.036, 3.561, -3.147], [-6.294, 0.89, -3.147], [-2.518, 0.0, -3.147], [-3.777, 4.451, -3.147], [-2.518, 3.561, -3.147], [-3.777, 0.89, -3.147], [-6.294, 1.78, -1.888], [0.0, 6.231, -1.888], [-6.294, 5.341, -1.888], [0.0, 2.67, -1.888], [-3.777, 1.78, -1.888], [-5.036, 6.231, -1.888], [-3.777, 5.341, -1.888], [-5.036, 2.67, -1.888], [-1.259, 1.78, -1.888], [-2.518, 6.231, -1.888], [-1.259, 5.341, -1.888], [-2.518, 2.67, -1.888], [-5.036, 3.561, -0.629], [-6.294, 0.89, -0.629], [-5.036, 0.0, -0.629], [-6.294, 4.451, -0.629], [-2.518, 3.561, -0.629], [-3.777, 0.89, -0.629], [-2.518, 0.0, -0.629], [-3.777, 4.451, -0.629], [0.0, 3.561, -0.629], [-1.259, 0.89, -0.629], [0.0, 0.0, -0.629], [-1.259, 4.451, -0.629], [-3.777, 5.341, 0.629], [-5.036, 2.67, 0.629], [-3.777, 1.78, 0.629], [-5.036, 6.231, 0.629], [-1.259, 5.341, 0.629], [-2.518, 2.67, 0.629], [-1.259, 1.78, 0.629], [-2.518, 6.231, 0.629], [-6.294, 5.341, 0.629], [-7.553, 2.67, 0.629], [-6.294, 1.78, 0.629], [-7.553, 6.231, 0.629], [-2.518, 0.0, 1.888], [-3.777, 4.451, 1.888], [-2.518, 3.561, 1.888], [-3.777, 0.89, 1.888], [0.0, 0.0, 1.888], [-1.259, 4.451, 1.888], [0.0, 3.561, 1.888], [-1.259, 0.89, 1.888], [-5.036, 0.0, 1.888], [-6.294, 4.451, 1.888], [-5.036, 3.561, 1.888], [-6.294, 0.89, 1.888], [-1.259, 1.78, 3.147], [-2.518, 6.231, 3.147], [-1.259, 5.341, 3.147], [-2.518, 2.67, 3.147], [-6.294, 1.78, 3.147], [-7.553, 6.231, 3.147], [-6.294, 5.341, 3.147], [-7.553, 2.67, 3.147], [-3.777, 1.78, 3.147], [-5.036, 6.231, 3.147], [-3.777, 5.341, 3.147], [-5.036, 2.67, 3.147], [-3.775, 4.454, 4.394], [-3.777, 0.892, 4.394], [-5.042, 0.007, 4.402], [-2.517, 3.564, 4.405], [-5.038, 3.569, 4.402], [-2.515, 0.004, 4.404], [0.0, 0.003, 4.407], [-0.0, 3.564, 4.408], [-1.265, 4.447, 4.41], [-6.292, 4.45, 4.415], [-6.293, 0.892, 4.412], [-1.262, 0.888, 4.409], [-3.778, 5.37, 5.626], [-3.78, 1.806, 5.627], [-5.029, 6.228, 5.672], [-2.526, 2.657, 5.668], [-5.029, 2.665, 5.669], [-2.524, 6.226, 5.672], [-7.553, 6.212, 5.671], [-7.56, 2.649, 5.673], [-1.262, 5.348, 5.696], [-6.294, 5.349, 5.7], [-6.295, 1.795, 5.694], [-1.263, 1.784, 5.696], [-3.776, 0.938, 6.85], [-3.77, 4.5, 6.85], [-4.994, 0.063, 6.886], [-4.982, 3.619, 6.886], [-2.559, 3.615, 6.883], [-2.568, 0.053, 6.89], [-6.286, 4.368, 6.889], [-6.297, 0.817, 6.89], [-1.256, 4.371, 6.892], [-1.265, 0.806, 6.89], [-7.554, 7.116, 6.894], [-7.549, 3.556, 6.894], [-3.771, 2.369, 8.411], [-3.774, 5.93, 8.412], [-7.551, 2.552, 8.697], [-7.549, 6.113, 8.697], [-5.691, 0.732, 8.867], [-5.69, 4.29, 8.867], [-1.857, 4.295, 8.866], [-1.857, 0.732, 8.867], [-3.776, 4.262, 10.699], [-3.776, 0.702, 10.699], [-7.553, 0.702, 10.762], [-7.552, 4.263, 10.762], [-5.655, 6.04, 10.76], [-1.896, 2.48, 10.76], [-5.655, 2.479, 10.761], [-1.896, 6.041, 10.761], [-3.778, 2.492, 12.674], [-1.888, 0.704, 12.711], [-7.554, 2.471, 12.715], [-5.666, 0.704, 12.712], [-3.777, 6.052, 12.674], [-1.888, 4.265, 12.711], [-7.554, 6.032, 12.715], [-5.666, 4.265, 12.712], [-3.778, 0.706, 14.648], [-1.89, 6.049, 14.666], [-7.555, 0.706, 14.684], [-5.666, 6.049, 14.666], [-3.778, 4.267, 14.648], [-1.89, 2.488, 14.665], [-7.555, 4.267, 14.684], [-5.666, 2.488, 14.666], [-3.779, 6.031, 16.617], [-1.892, 4.264, 16.619], [-7.556, 6.052, 16.658], [-5.667, 4.266, 16.621], [-3.78, 2.471, 16.617], [-1.892, 0.704, 16.619], [-7.556, 2.492, 16.657], [-5.667, 0.704, 16.621]]}, "structure_relaxed_in_r2scan": {"lattice_angstrom": [[0.0, 7.121, 0.0], [-7.553, 0.0, 0.0], [2.515, -1.791, 31.922]], "species": ["Rh", "Rh", "Rh", "Rh", "Rh", "Rh", "Rh", "Rh", "Rh", "Rh", "Rh", "Rh", "Rh", "Rh", "Rh", "Rh", "C", "C", "C", "C", "C", "C", "C", "C", "C", "C", "C", "C", "C", "C", "C", "C", "C", "C", "C", "C", "C", "C", "C", "C", "C", "C", "C", "C", "C", "C", "C", "C", "C", "C", "C", "C", "C", "C", "C", "C", "C", "C", "C", "C", "C", "C", "C", "C", "C", "C", "C", "C", "C", "C", "C", "C", "C", "C", "C", "C", "C", "C", "C", "C", "C", "C", "C", "C", "C", "C", "C", "C", "C", "C", "C", "C", "C", "C", "C", "C", "C", "C", "C", "C", "C", "C", "C", "C", "C", "C", "C", "C", "C", "C", "C", "C", "C", "C", "C", "C", "C", "C", "C", "C", "C", "C", "C", "C", "C", "C", "C", "C", "C", "C", "C", "C", "C", "C", "C", "C", "C", "C", "C", "C", "C", "C", "C", "C", "C", "C", "C", "C", "C", "C", "C", "C", "C", "C", "C", "C", "C", "C", "C", "C", "C", "C", "C", "C", "C", "C", "C", "C", "C", "C", "C", "C", "C", "C", "C", "C", "C", "C", "C", "C", "C", "C", "C", "C", "Rh", "Rh", "Rh", "Rh", "Rh", "Rh", "Rh", "Rh", "Rh", "Rh", "Rh", "Rh", "Rh", "Rh", "Rh", "Rh", "Rh", "Rh", "Rh", "Rh", "Rh", "Rh", "Rh", "Rh", "Rh", "Rh", "Rh", "Rh", "Rh", "Rh", "Rh", "Rh", "Rh", "Rh", "Rh", "Rh", "Rh", "Rh", "Rh", "Rh"], "cartesian_positions_angstrom": [[-0.652, 4.295, -13.299], [-4.378, 0.734, -13.299], [-0.652, 0.734, -13.299], [-4.377, 4.295, -13.299], [-6.291, 2.524, -13.283], [-6.291, 6.085, -13.283], [-2.515, 6.06, -13.221], [-2.515, 2.5, -13.221], [-0.588, 6.122, -11.387], [-4.441, 2.561, -11.387], [-0.589, 2.561, -11.388], [-4.442, 6.122, -11.386], [-6.292, 0.791, -11.262], [-6.292, 4.351, -11.262], [-2.515, 0.61, -10.976], [-2.515, 4.172, -10.975], [-6.295, 1.768, -9.4], [-0.0, 6.144, -9.395], [-0.004, 2.582, -9.395], [-5.029, 2.578, -9.394], [-6.293, 5.326, -9.399], [-5.032, 6.143, -9.394], [-1.305, 5.4, -9.381], [-1.307, 1.837, -9.383], [-3.724, 1.837, -9.382], [-3.727, 5.4, -9.38], [-2.516, 6.285, -9.345], [-2.515, 2.723, -9.347], [-5.03, 3.566, -8.215], [-0.007, 3.564, -8.211], [-0.01, 0.006, -8.212], [-5.031, 0.006, -8.211], [-6.297, 0.857, -8.198], [-3.772, 0.886, -8.18], [-6.296, 4.42, -8.193], [-1.266, 4.447, -8.18], [-3.768, 4.445, -8.18], [-1.268, 0.886, -8.181], [-2.519, 0.034, -8.137], [-2.516, 3.592, -8.138], [-7.555, 2.666, -6.929], [-5.036, 2.668, -6.933], [-7.55, 6.231, -6.93], [-6.295, 1.775, -6.934], [-6.294, 5.336, -6.929], [-5.036, 6.229, -6.931], [-3.779, 1.789, -6.918], [-3.784, 5.346, -6.916], [-1.252, 5.349, -6.917], [-1.258, 1.785, -6.916], [-2.519, 6.231, -6.906], [-2.517, 2.678, -6.901], [-0.0, 3.562, -5.667], [-6.296, 4.45, -5.667], [-1.26, 4.45, -5.662], [-3.781, 4.448, -5.662], [-5.04, 3.561, -5.669], [-7.55, 0.006, -5.668], [-3.778, 0.892, -5.663], [-1.26, 0.886, -5.662], [-5.038, 0.007, -5.672], [-6.294, 0.895, -5.666], [-2.521, 0.001, -5.658], [-2.52, 3.562, -5.648], [-6.294, 5.341, -4.406], [-7.557, 2.671, -4.406], [-7.553, 6.231, -4.409], [-3.781, 5.342, -4.405], [-1.258, 5.341, -4.404], [-5.038, 2.671, -4.407], [-3.782, 1.781, -4.404], [-6.298, 1.784, -4.405], [-2.52, 6.231, -4.404], [-5.038, 6.234, -4.412], [-2.52, 2.667, -4.399], [-1.259, 1.779, -4.406], [0.0, 0.0, -3.147], [-1.259, 4.451, -3.147], [0.0, 3.561, -3.147], [-1.259, 0.89, -3.147], [-5.036, 0.0, -3.147], [-6.294, 4.451, -3.147], [-5.036, 3.561, -3.147], [-6.294, 0.89, -3.147], [-2.518, 0.0, -3.147], [-3.777, 4.451, -3.147], [-2.518, 3.561, -3.147], [-3.777, 0.89, -3.147], [-6.294, 1.78, -1.888], [0.0, 6.231, -1.888], [-6.294, 5.341, -1.888], [0.0, 2.67, -1.888], [-3.777, 1.78, -1.888], [-5.036, 6.231, -1.888], [-3.777, 5.341, -1.888], [-5.036, 2.67, -1.888], [-1.259, 1.78, -1.888], [-2.518, 6.231, -1.888], [-1.259, 5.341, -1.888], [-2.518, 2.67, -1.888], [-5.036, 3.561, -0.629], [-6.294, 0.89, -0.629], [-5.036, 0.0, -0.629], [-6.294, 4.451, -0.629], [-2.518, 3.561, -0.629], [-3.777, 0.89, -0.629], [-2.518, 0.0, -0.629], [-3.777, 4.451, -0.629], [0.0, 3.561, -0.629], [-1.259, 0.89, -0.629], [0.0, 0.0, -0.629], [-1.259, 4.451, -0.629], [-3.777, 5.341, 0.629], [-5.036, 2.67, 0.629], [-3.777, 1.78, 0.629], [-5.036, 6.231, 0.629], [-1.259, 5.341, 0.629], [-2.518, 2.67, 0.629], [-1.259, 1.78, 0.629], [-2.518, 6.231, 0.629], [-6.294, 5.341, 0.629], [-7.553, 2.67, 0.629], [-6.294, 1.78, 0.629], [-7.553, 6.231, 0.629], [-2.518, 0.0, 1.888], [-3.777, 4.451, 1.888], [-2.518, 3.561, 1.888], [-3.777, 0.89, 1.888], [0.0, 0.0, 1.888], [-1.259, 4.451, 1.888], [0.0, 3.561, 1.888], [-1.259, 0.89, 1.888], [-5.036, 0.0, 1.888], [-6.294, 4.451, 1.888], [-5.036, 3.561, 1.888], [-6.294, 0.89, 1.888], [-1.259, 1.78, 3.147], [-2.518, 6.231, 3.147], [-1.259, 5.341, 3.147], [-2.518, 2.67, 3.147], [-6.294, 1.78, 3.147], [-7.553, 6.231, 3.147], [-6.294, 5.341, 3.147], [-7.553, 2.67, 3.147], [-3.777, 1.78, 3.147], [-5.036, 6.231, 3.147], [-3.777, 5.341, 3.147], [-5.036, 2.67, 3.147], [-3.777, 4.454, 4.392], [-3.778, 0.894, 4.391], [-5.042, 0.006, 4.404], [-2.514, 3.566, 4.405], [-5.039, 3.566, 4.404], [-2.516, 0.004, 4.404], [-0.001, -0.004, 4.414], [-0.0, 3.558, 4.413], [-1.261, 4.449, 4.413], [-6.293, 4.449, 4.414], [-6.296, 0.89, 4.414], [-1.262, 0.888, 4.414], [-3.776, 5.368, 5.628], [-3.779, 1.809, 5.626], [-5.028, 6.219, 5.664], [-2.528, 2.66, 5.666], [-5.032, 2.659, 5.664], [-2.524, 6.219, 5.664], [-7.552, 6.196, 5.676], [-7.555, 2.637, 5.675], [-1.263, 5.343, 5.698], [-6.288, 5.344, 5.698], [-6.293, 1.782, 5.699], [-1.267, 1.784, 5.697], [-3.777, 0.938, 6.832], [-3.777, 4.497, 6.833], [-4.987, 0.052, 6.865], [-4.988, 3.613, 6.865], [-2.566, 3.614, 6.866], [-2.567, 0.053, 6.864], [-6.291, 4.357, 6.877], [-6.291, 0.794, 6.878], [-1.262, 4.357, 6.878], [-1.263, 0.796, 6.877], [-7.554, 7.103, 6.881], [-7.553, 3.543, 6.881], [-3.776, 2.382, 8.462], [-3.774, 5.942, 8.463], [-7.551, 2.562, 8.741], [-7.553, 6.122, 8.742], [-5.702, 0.769, 8.87], [-5.702, 4.331, 8.87], [-1.849, 4.33, 8.871], [-1.849, 0.771, 8.87], [-3.776, 4.269, 10.705], [-3.776, 0.709, 10.705], [-7.552, 0.733, 10.766], [-7.552, 4.294, 10.766], [-5.639, 6.065, 10.783], [-1.913, 2.504, 10.783], [-5.639, 2.504, 10.782], [-1.913, 6.065, 10.782], [-3.776, 2.519, 12.706], [-1.885, 0.729, 12.734], [-7.552, 2.501, 12.731], [-5.667, 0.729, 12.734], [-3.776, 6.079, 12.706], [-1.885, 4.29, 12.734], [-7.552, 6.062, 12.731], [-5.667, 4.289, 12.734], [-3.776, 0.726, 14.692], [-1.888, 6.065, 14.703], [-7.552, 0.726, 14.715], [-5.664, 6.065, 14.703], [-3.776, 4.286, 14.692], [-1.888, 2.504, 14.703], [-7.553, 4.286, 14.715], [-5.664, 2.505, 14.703], [-3.776, 6.062, 16.675], [-1.89, 4.29, 16.672], [-7.552, 6.079, 16.7], [-5.662, 4.289, 16.672], [-3.776, 2.501, 16.675], [-1.89, 0.729, 16.672], [-7.553, 2.519, 16.7], [-5.662, 0.729, 16.672]]}}], "run_times": ["structure search with the learned potential PET-MAD, 6 runs (99 to 236 atoms): 657 to 1,740 s each on 16 vCPUs (AMD EPYC, Intel Xeon).", "r²SCAN relaxation in our DFT code, 2 runs (182 to 224 atoms): 268 to 424 s each on 16 vCPUs (AMD EPYC).", "r²SCAN single point in our DFT code (182 atoms): 340 s on 16 vCPUs (AMD EPYC).", "r²SCAN single point in our DFT code (224 atoms): 207 s on 16 vCPUs (AMD EPYC)."]}